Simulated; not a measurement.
{"formula": "Mg2ZnTeO6", "space_group": "R3", "property": "elastic stiffness", "method": {"name": "r²SCAN, from the stresses under strains of about 1% with the atoms relaxed, at 0 K", "program": "dft", "known_error": "In our tests of r²SCAN on semiconductors and insulators without moments, the bulk modulus was typically 6% from the measured one (167 crystals), and the shear modulus 4%, mostly too high (57)."}, "notes": ["The constants are the independent ones, in Voigt's notation, with x along a and y in the plane of a and b.", "The first three moduli are a polycrystal's, as Hill's means of Reuss's and Voigt's bounds, and they give the sound speeds and the Debye temperature. The hydrostatic bulk modulus is a single crystal's, in the limit of zero pressure. The minimum conductivity is Cahill's estimate of what vibrations alone would carry in the same solid fully disordered, at high temperature, and isn't the crystal's.", "An elastically stable crystal can still have unstable vibrations.", "The values leave out spin–orbit coupling.", "The remaining notes are on the crystal's structure and ground state.", "The gap in r²SCAN is typically 20 to 30% too narrow, by our tests."], "structure": {"cell": {"a": 5.161, "c": 13.894}, "sites": [["Mg", "3a", 0, 0, 0], ["Mg", "3a", 0, 0, 0.49], ["Zn", "3a", 0, 0, 0.2162], ["Te", "3a", 0, 0, 0.6953], ["O", "9b", 0.001, 0.7099, 0.6043], ["O", "9b", 0.0299, 0.3351, 0.7639]], "relaxed_in": "r²SCAN", "starting_structure": "a calculated one from the Alexandria database"}, "values": {"bulk_modulus_GPa": 147, "shear_modulus_GPa": 63.2, "young_modulus_GPa": 166, "poisson_ratio": 0.31, "elastically_stable": true, "elastic_constants_GPa": {"C11": 271, "C12": 117, "C13": 77.7, "C33": 242, "C44": 50.2, "C14": 23.0, "C15": 6.5}, "density_g_per_cm3": 5.25, "hydrostatic_bulk_modulus_GPa": 146, "bulk_modulus_bounds_GPa": [146, 148], "shear_modulus_bounds_GPa": [56.8, 69.6], "universal_anisotropy_index": 1.1, "bulk_over_shear_modulus": 2.32, "young_moduli_along_x_y_z_GPa": [189, 189, 211], "linear_compressibilities_along_x_y_z_per_TPa": [2.01, 2.01, 2.84], "longitudinal_sound_speed_km_per_s": 6.64, "transverse_sound_speed_km_per_s": 3.47, "mean_sound_speed_km_per_s": 3.88, "debye_temperature_K": 525, "minimum_lattice_thermal_conductivity_W_per_m_K": 1.6}, "ground_state": {"method": "r²SCAN", "program": "dft", "energy_above_hull_meV_per_atom": 25, "magnetic_order": "none"}, "run_times": {"this_property": ["r²SCAN relaxation in a fixed cell for the elastic constants, 5 runs (10 atoms, 6×6×6 k-mesh): from 10 s (3 steps) to 21 s (5 steps) on 16 vCPUs (AMD EPYC), summing to 84 s."]}}